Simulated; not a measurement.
{"formula": "Bi7O5F11", "space_group": "C2", "property": "an insulator's gap by self-consistent GW, the same whatever the starting functional", "method": {"name": "QSGW, starting from the crystal as relaxed in r²SCAN", "program": "VASP 6.6.1; our DFT code", "as_run": ["QSGW, by VASP on top of our DFT code's G₀W₀, on the structure that r²SCAN relaxed in our DFT code, without spin–orbit coupling or phonons. Starting from HSE06, the levels and orbitals are iterated in both G and the screening."], "by_quantity": ["band gap, least direct gap: QSGW"], "in_general": "Quasiparticle self-consistent GW iterates the levels and orbitals until they reproduce themselves, so it doesn't depend on the starting functional. Its screening lacks the attraction between electrons and holes and is too weak, so its gaps were 0.55 eV wider than measured ones on average over 154 crystals (Großmann and colleagues, 2025). Spin–orbit coupling and phonons, which both narrow gaps, are left out. Our DFT code calculates the first step and VASP the further cycles. Our own scripts extrapolate the first step in plane waves and k-points, add the cycles' change, corrected for their coarse mesh, and interpolate onto denser bands."}, "notes": ["QSGW, by VASP on top of our DFT code's G₀W₀, on the structure that r²SCAN relaxed in our DFT code, without spin–orbit coupling or phonons. Starting from HSE06, the levels and orbitals are iterated in both G and the screening."], "structure": {"cell": {"a": 13.547, "b": 5.536, "c": 9.178, "beta": 95.73}, "sites": [["Bi", "2a", 0, 0, 0], ["Bi", "4c", 0.0693, 0.6078, 0.7119], ["Bi", "4c", 0.1251, 0.0232, 0.4206], ["Bi", "4c", 0.193, 0.5953, 0.1392], ["O", "2b", 0, 0.8096, 0.5], ["O", "4c", 0.0573, 0.8233, 0.2257], ["O", "4c", 0.107, 0.7295, 0.9499], ["F", "2b", 0, 0.3037, 0.5], ["F", "4c", 0.0578, 0.3321, 0.2169], ["F", "4c", 0.1418, 0.972, 0.6918], ["F", "4c", 0.179, 0.2434, 0.981], ["F", "4c", 0.1894, 0.6587, 0.4643], ["F", "4c", 0.2439, 0.9671, 0.2419]], "relaxed_in": "r²SCAN", "starting_structure": "a measured one from the Crystallography Open Database"}, "values": {"band_gap_by_QSGW_in_eV": 7.27, "least_direct_gap_by_QSGW_in_eV": 7.28}, "notes_on_the_results": {"notes": ["Band gap by QSGW: 7.27 eV, indirect, from the zone-boundary point k = (0, 0, 0.5) to the zone-boundary point k = (1, 0, 0). The least direct gap is 7.28 eV, at the zone-boundary point k = (0, 0, 0.5). Other k-points, in another valley or along a flat band, lie so near an edge in energy that whether the gap is direct is too close to tell. Taken at face value, the valence band is about as high at the zone-boundary point k = (1, 0, −0.5) as at the zone-boundary point k = (0, 0, 0.5), and the conduction band is 0.02 eV higher at the zone-boundary point k = (0, 0, 0.5) than at the zone-boundary point k = (1, 0, 0). Here k is in the reciprocal axes of the conventional cell.", "Between the two edge states HSE06 gives a gap of 5.33 eV, one step of GW from it gives 6.43 and QSGW gives 7.27.", "Spin–orbit coupling narrows r²SCAN's gap by 0.59 eV, which isn't included."], "on_the_method": {"caveats": ["The numerical error is about ±0.15 eV, its largest part from the first step's extrapolations."], "uncertainty_of_the_calculation": {"band gap": "0.15 eV"}}}, "run_times": {"this_calculation": ["Our DFT code, G₀W₀@HSE06 quasiparticle energies with their ground state (23 atoms, 9 k-points, 884 bands, 100 eV screening cutoff): 51 s on 16 vCPUs (AMD EPYC).", "Our DFT code, G₀W₀@HSE06 quasiparticle energies with their ground state (23 atoms, 24 k-points, 884 bands, 100 eV screening cutoff): 1.8 min on 60 vCPUs (AMD EPYC).", "Our DFT code, G₀W₀@r²SCAN quasiparticle energies with their ground state (23 atoms, 4 k-points, 884 bands, 100 eV screening cutoff): 32 s on 4 vCPUs (AMD EPYC).", "Our DFT code, G₀W₀@r²SCAN quasiparticle energies with their ground state, 2 runs (23 atoms, 4 k-points): 27 s (971 bands, 105 eV screening cutoff) and 78 s (1,782 bands, 165 eV screening cutoff) on 16 vCPUs (Intel Xeon).", "Our DFT code, G₀W₀@r²SCAN quasiparticle energies with their ground state (23 atoms, 4 k-points, 3,394 bands, 260 eV screening cutoff): 59 s on 60 vCPUs (AMD EPYC).", "Our DFT code, r²SCAN single point with band energies, 2 runs (23 atoms, 30 k-points): 16 s (bands at 8 k-points) and 16 s (bands at 3 k-points) on 4 vCPUs (AMD EPYC).", "Our DFT code, r²SCAN+SOC single point with band energies (23 atoms, 30 k-points, with a search for the band edges over many further k-points): 83 s on 16 vCPUs (Intel Xeon)."]}}